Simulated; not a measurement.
{"formula": "CeRhAs", "space_group": "Pnma", "property": "relaxed structure and ground state", "method": {"name": "r²SCAN", "program": "dft", "in_general": "The crystal is relaxed with density functional theory in a plane-wave PAW code, using r²SCAN, a meta-GGA functional, with spin. DFT starts from a learned potential's guess (PET-MAD or PET-OMat) where that lies near the starting structure, and from the starting structure too where the guess goes far. A few collinear magnetic orders are tried wherever a moment survives, and the relaxation keeps the starting symmetry unless such an order lowers it. All this is at 0 K, for perfectly ordered crystals, without zero-point energy, spin–orbit coupling, a Hubbard U or long-range dispersion forces."}, "notes": ["r²SCAN leaves the 4f electron of trivalent Ce at the Fermi level, which can make an insulator a metal. A partly filled 4f shell has several states in r²SCAN, and a calculation can end in one that is up to 0.1 eV per atom above the lowest."], "values": {"volume_Å3_per_atom": 20.26, "density_g_per_cm3": 8.69, "formation_energy_eV_per_atom": -1.254, "cohesive_energy_eV_per_atom": 5.35, "band_gap_eV": 0.12, "least_direct_gap_eV": 0.14, "magnetic_order": "antiferromagnetic", "net_spin_moment_μB_per_formula_unit": 0.0, "largest_atomic_spin_moment_μB": 0.37}, "structure": {"cell": {"a": 7.688, "b": 4.431, "c": 7.137}, "sites": [["Ce", "4c", -0.0091, 0.25, 0.2314], ["Rh", "4c", 0.2551, 0.25, 0.557], ["As", "4c", 0.2792, 0.25, 0.9053]], "relaxed_in": "r²SCAN", "starting_structure": "a measured one from the Crystallography Open Database", "before_relaxation": {"space_group": "Pnma", "cell": {"a": 7.535, "b": 4.308, "c": 7.365}, "sites": [["Ce", "4c", 0.0018, 0.25, 0.2278], ["Rh", "4c", 0.2212, 0.25, 0.5758], ["As", "4c", 0.2639, 0.25, 0.9125]]}}, "measured": ["Measured at an unlisted temperature: a = 7.535 Å, b = 4.308 Å and c = 7.365 Å (Journal of Alloys and Compounds 313, 5, 2000; COD 1521878). The relaxed volume is 1.7% larger. In the measured cell, the relaxed fractional coordinates put every atom within 0.30 Å of its measured place. One As atom's nearest Ce in the measured crystal lies at 3.05 Å, and in the relaxed one those two lie 3.21 Å apart. One Rh atom's 2 nearest Ce in the measured crystal lie at a mean of 3.06 Å, and in the relaxed one the same atoms lie at a mean of 2.91 Å. Either the calculation or the measurement may be at fault, since published coordinates are often much less sure than the cell."], "notes_on_the_results": {"notes": ["Relaxed CeRhAs: space group Pnma, 12 atoms in the primitive cell, 20.26 Å³ per atom, 8.69 g/cm³", "Neighbours: Ce has 6 Rh (1 at 2.74 and 5 at 3.09 to 3.28 Å), 6 As at 3.06 to 3.21 Å and 2 Ce at 3.85 Å. Rh has 3 As (2 at 2.48 and 1 at 2.49 Å) and 6 Ce (1 at 2.74 and 5 at 3.09 to 3.28 Å). As has 3 Rh (2 at 2.48 and 1 at 2.49 Å) and 6 Ce at 3.06 to 3.21 Å.", "DFT ends in this structure both from the starting structure and from a learned potential's guess.", "Formation energy: −1.254 eV per atom, from fcc Ce (space group Fm-3m), fcc Rh (space group Fm-3m) and black As (space group Cmce, not its usual form).", "Magnetism: antiferromagnetic, with no net moment. Spins are opposed in all of the Ce–Ce pairs at 3.85 Å and in half at 3.98 Å. The moments within atomic spheres, whose radii are about 0.4 of each atom's shortest bond and so grow with it, are Ce ±0.37 μB.", "This is the lowest state found from 16 collinear starts. On the structure relaxed from parallel spins, rougher runs with fewer k-points give the states these energies in meV per Ce, by the share of Ce–Ce pairs that are opposed: this order (all at 3.84 Å, half at 3.95 Å and all at 7.12 Å), −2.8; half at 3.84 Å, half at 3.95 Å and all at 7.12 Å, −2.5; none at 3.84 Å, half at 3.95 Å and all at 7.12 Å, −2.2; none at 3.84 Å, all at 3.95 Å and none at 7.12 Å, −1.7; no moments, 0. With each relaxed and with the full k-points, this state lies 3.7 meV per Ce below the state without moments. The list leaves out further states, from −1.3 up.", "Band gap (r²SCAN): 0.12 eV, indirect. The least direct gap is 0.14 eV. That is in the zone of the magnetic cell, which is twice as large as the crystal's primitive cell and folds its bands."]}, "run_times": {"this_calculation": ["r²SCAN single point, 13 runs (12 atoms): from 40 s (144 k-points, light settings) to 4.7 min (144 k-points, spin-polarised, light settings) on 4 vCPUs (AMD EPYC), summing to 30 min.", "r²SCAN single point, 13 runs: from 37 s (12 atoms, 400 k-points) to 4.8 min (24 atoms, 192 k-points, spin-polarised) on 16 vCPUs (AMD EPYC), summing to 28 min.", "r²SCAN relaxation, 6 runs: from 81 s (12 atoms, 160 k-points, 8 steps) to 19 min (24 atoms, 192 k-points, spin-polarised, 9 steps) on 16 vCPUs (AMD EPYC), summing to 42 min.", "r²SCAN single point with band energies, 2 runs (24 atoms, 192 k-points, spin-polarised): 4.2 min (bands at 23 k-points) and 5.4 min (bands at 112 k-points) on 16 vCPUs (AMD EPYC).", "Together these used 23 vCPU-hours."]}}